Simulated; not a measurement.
{"formula": "NbNi12Sb3", "space_group": "P4/mmm", "property": "magnetic ground state among collinear orders", "method": {"name": "r²SCAN", "program": "dft", "known_error": "On metals of V to Ni other than oxides and halides in our tests, it told rightly whether a magnet has a net moment or is an antiferromagnet in 82 of 96, made strong magnets' net moments 14% too large on average, and gave moments to 13 of 22 that have no magnetic order. Its competing phases and elements may have used any of our builds. Put on one zero, their energies agreed within 0.13 meV per atom in nine of ten, but about one magnetic run in fifty ended in another state."}, "notes": ["The moments are spins alone, and a site's is that within a sphere whose radius is about 0.4 of its atom's shortest bond.", "A label such as Ni2 counts that element's sites, in the structure's order.", "The values with spin–orbit coupling rest on a further run, with no atom moved and the spins started along c. All the others leave it out.", "Plain r²SCAN's moments in the antiferromagnetic metals that we tested were about right where the measured ones are large, but 1 to 2 μB too high where those are about 2 μB or less. Plain r²SCAN also gives moments, small or large, to many metals that have no magnetic order."], "caution": "Some of these results are doubtful; see the notes after them.", "structure": {"cell": {"a": 3.68, "c": 14.738}, "sites": [["Nb", "1a", 0, 0, 0], ["Ni", "1c", 0.5, 0.5, 0], ["Ni", "1d", 0.5, 0.5, 0.5], ["Ni", "2h", 0.5, 0.5, 0.247], ["Ni", "4i", 0, 0.5, 0.1196], ["Ni", "4i", 0, 0.5, 0.3739], ["Sb", "1b", 0, 0, 0.5], ["Sb", "2g", 0, 0, 0.2491]], "relaxed_in": "r²SCAN", "starting_structure": "a calculated one from the Alexandria database"}, "values": {"magnetic_order": "antiferromagnetic", "kind_of_order_is_decided_in_this_method": false, "net_moment_μB_per_formula_unit": 0.0, "site_moments_μB": {"Ni2": [0.22, -0.22], "Ni3": [0.21, -0.21], "Ni4": [0.07, -0.07], "Ni5": [0.25, -0.25]}, "with_spin_orbit": {"sizes_of_spin_moments_μB": {"Ni": {"from": 0.0, "to": 0.23}}}, "without_it_on_the_same_k_points": {"sizes_of_spin_moments_μB": {"Ni": {"from": 0.0, "to": 0.24}}}, "list_of_orders": [{"order": "parallel spins", "energy_meV_per_magnetic_atom": 0}, {"order": "the ground state's order (spins opposed in all of the Ni3–Ni3 pairs at 7.28 Å)", "energy_meV_per_magnetic_atom": 1.0}, {"order": "no moments", "energy_meV_per_magnetic_atom": 4.8}]}, "ground_state": {"method": "r²SCAN", "program": "dft", "energy_above_hull_meV_per_atom": 38}, "notes_on_the_results": {"notes": ["By their coarse meshes of k-points, the list's energies can be several meV off.", "The magnetic order is undecided, since the lowest states are too close to rank with confidence. One of them has a net moment of 1.9 μB per formula unit, and the values are for another. Spins are parallel out to 6.94 Å, and opposed in all of the Ni3–Ni3 pairs at 7.28 Å and in none of the Ni2–Ni2 pairs at 7.36 Å. DFT often gives a metal weak moments that the real one lacks, so this one's may not be real.", "This is the lowest state found from 13 collinear starts. The list's distances and energies, per magnetic atom, are from rougher runs with fewer k-points, on the structure relaxed from parallel spins. With the full k-points, and relaxed only where that promised a gain, this state lies 0.4 meV per magnetic atom below parallel spins. Relaxing this order promised next to no gain, so its structure is the one to which the parallel start relaxed. The atoms that count as magnetic here are 7/12 of the Ni."]}}